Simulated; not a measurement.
{"formula": "ScZrPd3", "space_group": "C2/m", "property": "optical response and colour of a metal", "method": {"name": "r²SCAN", "program": "dft", "known_error": "In our tests on 21 metals, its reflectance near 633 nm missed the measured one by 4 percentage points in the median, but by 19 to 28 in copper, TiN and AuAl₂, and in an earlier test by 38 in VN."}, "notes": ["The spectrum is that of independent particles, without local fields or spin–orbit coupling. The free electrons' damping isn't calculated, but taken as 0.1 eV. The transitions between bands are smeared by 0.1 eV, and their lifetimes, which would smooth peaks and dips, are left out.", "A reflectance is a flat surface's at normal incidence, and the colour is that of its mirror reflection in daylight. They and ε are means over polarisations. The film is free-standing and has that mean ε, and the sunlight is AM1.5G. The sphere is far smaller than the wavelength, and a value for a range is a mean over photon energy. The dip is the lowest clear local minimum from 390 to 750 nm, and its place is only rough.", "The lowest plasmon is taken as the first energy at which ε₁ rises through zero with an ε₂ under 2, or under 5 if that zero is sharp. The strongest peak of energy loss can lie far higher. Over 8 eV ε₁ often grazes zero, so the plasmon can be many eV wide, and another zero could have counted. Its energy hasn't been tested against measurement."], "values": {"unscreened_plasma_energy_of_free_electrons_eV": 3.28, "least_unscreened_plasma_energy_over_polarisations_eV": 2.93, "polarisation_of_plasmon_and_onset": "in the direction in which the crystal conducts best", "lowest_plasmon_eV": 10.44, "interband_onset_eV": null, "reflectance_percent": {"450 nm": 43, "550 nm": 39, "633 nm": 45, "650 nm": 46}, "permittivity_at_633_nm": {"ε1": 2.2, "ε2": 14}, "dip_in_reflectance": {"wavelength_nm": 540, "reflectance_percent": 39}, "interband_ε2": {"0.5 eV": 57, "0.75 eV": 40, "1 eV": 29, "1.25 eV": 25, "1.5 eV": 19, "2 eV": 13, "3 eV": 16, "5 eV": 13}, "colour_CIELAB": {"L*": 70, "a*": 5, "b*": -2, "C*": 6}, "sunlight_absorbed_by_an_opaque_piece_percent": 48, "daylight_through_a_10_nm_film_percent": 35, "width_of_hyperbolic_range_eV": 0.0, "absorption_of_a_small_sphere_in_water_um2_per_um3": {"400 to 700 nm": 13, "700 to 1350 nm": 6.4}, "mean_interband_ε2_from_800_to_2500_nm": 32}, "structure": {"cell": {"a": 9.612, "b": 3.933, "c": 9.188, "beta": 92.9}, "sites": [["Sc", "4i", 0.1431, 0, 0.0753], ["Zr", "4i", 0.3546, 0, 0.4205], ["Pd", "4i", 0.054, 0, 0.3585], ["Pd", "4i", 0.2529, 0, 0.7525], ["Pd", "4i", 0.4412, 0, 0.1389]], "relaxed_in": "r²SCAN", "starting_structure": "a calculated one from the Alexandria database"}, "ground_state": {"method": "r²SCAN", "program": "dft", "energy_above_hull_meV_per_atom": 76, "magnetic_order": "none"}, "notes_on_the_results": {"notes": ["The free electrons' plasma energy is 3.28 eV (3.7 at 29° from a, 3.1 along b and 2.9 at 26° from c). The plasmon is given for light polarised in the direction in which the crystal conducts best. That polarisation's ε₁ first rises through zero at 1.46 eV, but with an ε₂ of 20 that is too damped to count as a plasmon. The lowest zero that is sharp, or has little loss, is the plasmon at 10.44 eV.", "Up to 8 eV, the mean ε₂ of the transitions between bands has a local peak of 17 at 3.4 eV. For light polarised in the direction in which the crystal conducts best, the ε₂ of the transitions between bands is already over 1 at 0.3 eV, the lowest energy that is looked at, so no onset is given. A clear window, in which it stays under 1 just above the plasmon, is looked for only where the plasmon lies under 5 eV.", "At 633 nm, by axis, ε is −0.05 + 15i along b, 0.18 + 15i nearly perpendicular to the bc plane and 6.6 + 11i at 4° from c. Depending on the polarisation, the reflectance runs from 38 to 49%, a contrast of 10 points by the unrounded values.", "The absorption of a small sphere of it in water has no strong, clear peak between 0.5 and 5 eV, but rises to 41 μm² per μm³ by 5 eV. The sphere's plasmon needs ε₁ near −3.5 and a small ε₂.", "From 3.82 eV to 4.76 eV, ε₁ is negative for one polarisation and positive for another, and that is the widest of several such stretches. But to count as hyperbolic it has to be larger in size than ε₂ in both, and no such range is 0.05 eV wide. Within that stretch it comes nearest at 4.56 eV, where ε is −3.5 + 14i along b and 1.5 + 13i at 41° from c."]}, "run_times": {"this_property": ["r²SCAN single point with independent-particle optics (10 atoms, 384 k-points, 192-point k-mesh for the optics, 180 bands, k·p interpolation between the k-points): 77 s on 16 vCPUs (Intel Xeon)."]}}